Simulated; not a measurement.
{"formula": "ScTiCoRu", "space_group": "P4mm", "property": "magnetic moments under pressure", "method": {"name": "r²SCAN, from cells of slightly less and more volume with the shape and atoms relaxed, at 0 K", "program": "dft", "known_error": "In our tests of r²SCAN on three strongly magnetic metals, the net moment's fall with pressure was within 12% of the measured one in two of them, but three times too small in YFe₂, and in 29 crystals whose d ln m/d ln V was 1 or more, another meta-GGA found no magnetic order in half, and typically differed by a factor of two in the rest."}, "notes": ["The remaining notes are on the crystal's structure and ground state.", "r²SCAN puts the magnetic metals Cr, Fe and Co too low in energy beside many of their compounds, so one that has been made can seem unstable, most of all where that element is among its competing phases.", "r²SCAN can give a metal moments that are too large, or that the real one lacks, and can choose the wrong order."], "caution": "The crystal's structure or ground state is in some doubt; see the notes after the results.", "values": {"log_moment_slope_with_log_volume": 2.61, "hydrostatic_bulk_modulus_GPa": 153}, "structure": {"cell": {"a": 3.104, "c": 6.184}, "sites": [["Sc", "1a", 0, 0, 0], ["Ti", "1a", 0, 0, 0.4946], ["Co", "1b", 0.5, 0.5, 0.263], ["Ru", "1b", 0.5, 0.5, 0.7264]], "relaxed_in": "r²SCAN", "starting_structure": "a calculated one from the Alexandria database"}, "ground_state": {"method": "r²SCAN", "program": "dft", "energy_above_hull_meV_per_atom": 15, "magnetic_order": "antiferromagnetic", "kind_of_order_is_decided_in_this_method": false}, "notes_on_the_results": {"notes": ["With 2% less and more volume (steps of 0.02 in ln V), and the shape and atoms relaxed, in the same magnetic order, the pressure changes by +3.19 and −2.92 GPa, which is a bulk modulus of 153 GPa. Each 1% of volume changes a by 0.32% and c by 0.35%.", "The integral of the spin density's size, which is 0.48 μB per atom, changes by −5.19% when squeezed and by +5.24% when stretched, so d ln m/d ln V is 2.61.", "The remaining notes are on the crystal's structure and ground state.", "The magnetic order is undecided, since the lowest states are too close to rank with confidence."]}, "run_times": {"this_property": ["r²SCAN relaxation in a fixed cell, 5 runs (8 atoms, 726 k-points, spin-polarised): from 12 s (2 steps) to 40 s (3 steps) on 16 vCPUs (Intel Xeon), summing to 1.8 min."]}}